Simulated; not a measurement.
{"formula": "La3Cu4P4O2", "space_group": "I4/mmm", "property": "electric field gradients and quadrupole couplings", "method": {"name": "r²SCAN", "program": "dft", "known_error": "In our tests on 74 crystals, 83 quadrupole couplings of various elements lay typically 10% from the measured ones, and within 25% four times in five, though small ones can be far off."}, "notes": ["The gradients are for atoms at rest. Vzz is the tensor's principal value of largest size. A coupling is the size of eQVzz/h, for the isotope's tabulated quadrupole moment Q (Stone, IAEA, INDC(NDS)-0833, 2021). A site's number counts its element's sites in the structure's order."], "structure": {"cell": {"a": 4.041, "c": 26.895}, "sites": [["La", "2a", 0, 0, 0], ["La", "4e", 0, 0, 0.296], ["Cu", "8g", 0, 0.5, 0.0934], ["P", "4e", 0, 0, 0.1369], ["P", "4e", 0, 0, 0.4581], ["O", "4d", 0, 0.5, 0.25]], "relaxed_in": "r²SCAN", "starting_structure": "a calculated one from the Materials Project"}, "values": {"sites": {"La1": {"Vzz_1e21_V_per_m2": null}, "La2": {"Vzz_1e21_V_per_m2": 6.37, "asymmetry": 0.0, "isotope": "139La", "quadrupole_coupling_size_MHz": 31.7, "highest_NQR_line_MHz": 6.8}, "Cu": {"Vzz_1e21_V_per_m2": -4.82, "asymmetry": 0.5, "Vzz_axis": "at right angles to c", "isotope": "63Cu", "quadrupole_coupling_size_MHz": 25.7, "highest_NQR_line_MHz": 13.4}, "P1": {"Vzz_1e21_V_per_m2": null}, "P2": {"Vzz_1e21_V_per_m2": 7.26, "asymmetry": 0.0}, "O": {"Vzz_1e21_V_per_m2": 0.94, "asymmetry": 0.0, "isotope": "17O", "quadrupole_coupling_size_MHz": 0.58, "highest_NQR_line_MHz": 0.174}}}, "ground_state": {"method": "r²SCAN", "program": "dft", "energy_above_hull_meV_per_atom": 0, "magnetic_order": "none"}, "notes_on_the_results": {"notes": ["In 10²¹ V/m², Vzz comes out as +1.31 (asymmetry 0.00) at La1 and −1.09 (asymmetry 0.00) at P1. That isn't given as a value, since it changes much with the k-points.", "By Löwdin's projections, Cu's d orbitals hold 9.71 electrons, and dxy + dx²−y² − (dxz + dyz)/2 − dz² is 0.00, with z along the axis of Vzz. These counts move charge from anions to cations, so they compare only between sites with like neighbours, and to about 0.03 electron. A positive imbalance makes Vzz more positive, but uneven p orbitals, which aren't counted, often outweigh it.", "At La2, P2 and O, a coarser mesh of k-points may change the gradient by up to a quarter, or by 0.04 × 10²¹ V/m² where it is small."]}, "run_times": {"this_property": ["r²SCAN single point with electric field gradients (13 atoms, 1,024 k-points): 20 s on 16 vCPUs (AMD EPYC).", "r²SCAN single point with electric field gradients (13 atoms, 400 k-points): 29 s on 4 vCPUs (AMD EPYC).", "r²SCAN single point (13 atoms, 400 k-points): 23 s on 4 vCPUs (AMD EPYC).", "Together these used 8.8 vCPU-minutes."]}}